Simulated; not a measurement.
{"formula": "TiNiRh4Zn2", "space_group": "P4/mmm", "property": "Bader charges", "method": {"name": "r²SCAN, with Bader's analysis of the density", "program": "our DFT code", "known_error": "In our tests on over 100 crystals, our DFT code's and VASP's mean charges of an element differed by 0.01 e in the median, and by about 0.3 e at most, in perchlorates, where our DFT code's match a calculation with all the electrons."}, "notes": ["Sites are numbered by element in the order of the structure's list, and are given only where an element's atoms differ by 0.05 e or more.", "A Bader charge is not an oxidation state: in a salt it's usually smaller, and in an alloy it also counts how the atoms share the space.", "Our own script averages the atoms' charges, and gives any maximum of the density on a bond between two like atoms of a non-metal or metalloid to those atoms.", "Electrons between the atoms, as in an electride, count as an atom's unless the density has a maximum there.", "The remaining notes are on the crystal's structure and ground state.", "r²SCAN can give a metal moments that are too large, or that the real one lacks, and can choose the wrong order."], "values": {"mean_charges_e": {"Ti": 1.56, "Ni": 0.27, "Rh": -0.64, "Zn": 0.36}, "charges_of_unlike_sites_e": {"Zn1": 0.39, "Zn2": 0.34}, "mean_basin_volumes_Å3": {"Ti": 8.8, "Ni": 10.7, "Rh": 16.5, "Zn": 10.6}}, "structure": {"cell": {"a": 4.229, "c": 5.969}, "sites": [["Ti", "1a", 0, 0, 0], ["Ni", "1d", 0.5, 0.5, 0.5], ["Rh", "4i", 0, 0.5, 0.2549], ["Zn", "1b", 0, 0, 0.5], ["Zn", "1c", 0.5, 0.5, 0]], "relaxed_in": "r²SCAN", "starting_structure": "a calculated one from the Open Quantum Materials Database"}, "ground_state": {"method": "r²SCAN", "program": "our DFT code", "energy_above_hull_meV_per_atom": 30, "magnetic_order": "ferromagnetic"}, "run_times": {"this_property": ["Our DFT code, r²SCAN single point with Bader charges (8 atoms, 810 k-points, spin-polarised): 79 s on 4 vCPUs (AMD EPYC)."]}}